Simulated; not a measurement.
{"formula": "Ba4Ag5Au2", "space_group": "P2/m", "property": "plasma frequency and Fermi velocity", "method": {"name": "r²SCAN", "program": "The DFT code and BoltzTraP2 26.3.1", "known_error": "In our tests on 28 metals, its plasma frequencies missed the measured ones by 13% in the median and were mostly too high, most of all in the magnets Fe and FeSn, at 1.7 and 2.6 times the measured."}, "notes": ["BoltzTraP2 interpolated the bands from 171 irreducible k-points. The sums over the Fermi surface are at 300 K, without spin–orbit coupling. The plasma frequency is Drude's, unscreened. All electrons are taken to have one mean free path λ, which isn't calculated. Correlations that make electrons heavier are left out."], "structure": {"cell": {"a": 8.02, "b": 4.454, "c": 9.452, "beta": 92.87}, "sites": [["Ba", "2m", 0.2495, 0, 0.3728], ["Ba", "2m", 0.2704, 0, 0.8586], ["Ag", "1b", 0, 0.5, 0], ["Ag", "2n", 0.0787, 0.5, 0.6339], ["Ag", "2n", 0.3761, 0.5, 0.1112], ["Au", "2n", 0.4272, 0.5, 0.6324]], "relaxed_in": "r²SCAN", "starting_structure": "a calculated one from the Alexandria database"}, "values": {"plasma_frequency_eV": 2.17, "rms_fermi_velocity_1e5_m_per_s": 5.04, "resistivity_times_mean_free_path_1e-16_ohm_m2": 60.8, "lowest_plasma_frequency_eV": 1.56, "highest_plasma_frequency_eV": 2.86, "resistivity_times_mean_free_path_along_best_axis_1e-16_ohm_m2": 38.1, "resistivity_times_mean_free_path_along_worst_axis_1e-16_ohm_m2": 101}, "ground_state": {"method": "r²SCAN", "program": "dft", "energy_above_hull_meV_per_atom": 67, "magnetic_order": "none"}, "notes_on_the_results": {"notes": ["The plasma frequency is 2.86 eV along b, 1.86 normal to the bc plane and 1.56 along c, with a root mean square of 2.17. On their own k-mesh, these sums have 0.22 states per eV and atom at the Fermi level.", "The resistivity times λ is 38.1 × 10⁻¹⁶ Ω m² along b, 75.9 at 7° from the normal to the bc plane and 101 at 7° from c, with a harmonic mean of 60.8."]}, "run_times": {"this_property": ["r²SCAN single point with band energies, 3 runs (11 atoms, 140 k-points): from 15 s (bands at 171 k-points) to 26 s (bands at 320 k-points) on 16 vCPUs (AMD EPYC), summing to 57 s.", "BoltzTraP2, band interpolation and Boltzmann transport, 2 runs (11 atoms): 3 s (6 bands, 70 irreducible k-points) and 4 s (7 bands, 171 irreducible k-points) on 4 vCPUs (Intel Xeon).", "Together these used 16 vCPU-minutes."]}}